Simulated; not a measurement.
{"formula": "MnPtGa", "space_group": "P-62m", "property": "magnetocrystalline anisotropy and orbital moments", "method": {"name": "r²SCAN with spin–orbit coupling, in the projected form, by second variation, summed by tetrahedra, without the spins' canting", "program": "dft", "known_error": "On 20 ferromagnetic metals in our tests, given their measured structures and orders, it had the measured easy direction for 16 and the anisotropy constant within a factor of two for 10, but another order can reverse its sign. r²SCAN has no unique form for spins that can tilt. On 60 random magnets with small cells, in the DFT code but with smearing, older PAW data and coarser k-meshes, the spin–orbit part in its multicollinear form, which we trust less, differed from the projected form's by a median of 21%, and had the other sign for 6."}, "notes": ["The anisotropy field is 2K/M, the magnetic hardness is √(K/μ₀M²), and the bound on the energy product is for a coercivity as large as that field.", "With so heavy an element, second variation can be a third off a self-consistent result.", "The anisotropy is for 0 K, and includes the dipolar energy. We haven't tested the orbital moments against measurements.", "An element's sites are numbered as they come in the structure.", "The remaining notes are on the crystal's structure and ground state.", "r²SCAN can give a metal moments that are too large, or that the real one lacks, and can choose the wrong order.", "r²SCAN's large moments on Mn made several metals' volumes over 5% too large in our tests."], "values": {"anisotropy_constant_MJ_per_m3": 2.18, "anisotropy_energy_meV_per_magnetic_atom": 0.62, "easy_axis": "c", "direction_is_clear_of_the_k_point_error": true, "anisotropy_field_T": 5.3, "magnetic_hardness_parameter": 1.59, "bound_on_the_energy_product_kJ_per_m3": 216, "spin_magnetisation_T": 1.04, "orbital_moments_μB": {"spins along c": {"Mn": 0.027, "Pt1": 0.013, "Pt2": 0.036, "Ga": -0.007}, "spins along a": {"Mn": 0.019, "Pt1": 0.046, "Pt2": 0.057, "Ga": -0.007}}}, "measured": ["Measured on MnGaPt (P63/mmc): saturation moment per atom 1.1 μB (single crystal, 2 K, SQUID-VSM magnetometry).", "Measured on MnPtGa (Ni2In type, P63/mmc): saturation moment per atom 1.05 μB (powder, magnetometry)."], "structure": {"cell": {"a": 7.267, "c": 2.976}, "sites": [["Mn", "3f", 0.3774, 0, 0], ["Pt", "1a", 0, 0, 0], ["Pt", "2d", "1/3", "2/3", 0.5], ["Ga", "3g", 0.7063, 0, 0.5]], "relaxed_in": "r²SCAN", "starting_structure": "a calculated one from the Alexandria database"}, "ground_state": {"method": "r²SCAN", "program": "dft", "energy_above_hull_meV_per_atom": 27, "magnetic_order": "ferromagnetic"}, "notes_on_the_results": {"notes": ["Spin–orbit coupling is added to the collinear state by second variation. In r²SCAN the spin moments within atomic spheres are Mn 3.96, Pt1 0.14, Pt2 0.26, Ga −0.08 μB.", "The easy axis is c. Spins at right angles to it, along a, cost 0.62 meV per magnetic atom more, so K = 2.18 MJ/m³, to within about 0.16 from the k-points and how they are summed.", "In meV per magnetic atom, the energy along a less that along c is made of +0.58 from spin–orbit coupling in second variation with smearing, −0.02 from removing the smearing and +0.06 from the dipolar fields between the atoms (without a sample's shape). Half the change in each element's spin–orbit energy is Mn −0.02, Pt +0.75, Ga −0.02. That splits what two elements cause together equally between them, and would add up to the first part if second order were exact.", "Orbital moments are means over a site's atoms, projected on orthogonalised (Löwdin) atomic orbitals, in second variation, and positive where parallel to the atom's spin.", "The dipolar part is summed over the spin density of the run without spin–orbit coupling. It leaves out each atom's field on itself, taking an atom to be all the points that lie nearest to it.", "In its projected form, r²SCAN sees the spin density only along the direction that is being tested, so a tilt of the spins away from that direction has no exchange field. Symmetry lets the spins cant when they lie along some of these directions. The projected form leaves out the energy of that canting, which can exceed the whole anisotropy, and reverse its sign.", "The finest k-mesh has 8,775 points. The directions' energies are summed on it by tetrahedra, which have no smearing but converge more slowly with the k-mesh. The density, the spin and orbital moments and the elements' shares have a Gaussian smearing of 0.1 eV. The PAW data and the cutoff, of 627 eV, are the defaults of the DFT code.", "The remaining notes are on the crystal's structure and ground state.", "The crystal lies 27 meV per atom above another structure of this formula, a measured one (COD 1523336) in space group P6_3/mmc."]}, "run_times": {"this_property": ["r²SCAN single point (9 atoms, 325 k-points, spin-polarised): 35 s on 4 vCPUs (Intel Xeon).", "NumPy and SciPy, dipolar sum over the spin density: 7 s on 4 vCPUs (Intel Xeon).", "r²SCAN single point with force-theorem magnetic anisotropy, continued from the converged state, 2 runs (9 atoms, 325 k-points, spin-polarised): 4.9 min (2,600-point k-mesh for the non-self-consistent bands) and 7.7 min (8,775-point k-mesh for the non-self-consistent bands) on 4 vCPUs (Intel Xeon).", "Together these used 53 vCPU-minutes."]}}